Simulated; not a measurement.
{"formula": "ZrFeSi2", "space_group": "Pnma", "property": "Bader charges", "method": {"name": "r²SCAN, with Bader's analysis of the density", "program": "our DFT code", "known_error": "In our tests on over 100 crystals, our DFT code's and VASP's mean charges of an element differed by 0.01 e in the median, and by about 0.3 e at most, in perchlorates, where our DFT code's match a calculation with all the electrons."}, "notes": ["Sites are numbered by element in the order of the structure's list, and are given only where an element's atoms differ by 0.05 e or more.", "A Bader charge is not an oxidation state: in a salt it's usually smaller, and in an alloy it also counts how the atoms share the space.", "Our own script averages the atoms' charges, and gives any maximum of the density on a bond between two like atoms of a non-metal or metalloid to those atoms.", "Electrons between the atoms, as in an electride, count as an atom's unless the density has a maximum there.", "The remaining notes are on the crystal's structure and ground state.", "r²SCAN puts the magnetic metals Cr, Fe and Co too low in energy beside many of their compounds, so one that has been made can seem unstable, most of all where that element is among its competing phases."], "caution": "The crystal's structure or ground state is in some doubt; see the notes after the results.", "values": {"mean_charges_e": {"Zr": 1.54, "Fe": -0.65, "Si": -0.44}, "charges_of_unlike_sites_e": {"Si1": -0.25, "Si2": -0.64}, "mean_basin_volumes_Å3": {"Zr": 13.0, "Fe": 12.9, "Si": 15.4}}, "structure": {"cell": {"a": 6.172, "b": 3.916, "c": 9.396}, "sites": [["Zr", "4c", 0.228, 0.25, 0.1789], ["Fe", "4c", 0.0864, 0.25, 0.9032], ["Si", "4c", 0.2602, 0.25, 0.4691], ["Si", "4c", 0.453, 0.25, 0.8411]], "relaxed_in": "r²SCAN", "starting_structure": "a calculated one from the Alexandria database"}, "ground_state": {"method": "r²SCAN", "program": "our DFT code", "energy_above_hull_meV_per_atom": 85, "magnetic_order": "none"}, "notes_on_the_results": {"notes": ["The remaining notes are on the crystal's structure and ground state.", "Another structure of this formula, one from the Materials Project in space group Cmce, lies 53 meV per atom below the crystal."]}, "run_times": {"this_property": ["Our DFT code, r²SCAN single point with Bader charges (16 atoms, 384 k-points): 23 s on 16 vCPUs (Intel Xeon)."]}}